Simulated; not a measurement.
{"compound": "Ga(hfac)(Me)2", "formula": "C7H7F6GaO2", "g_per_mol": 306.8, "ligands_with_charges_guessed_from_their_bond_lengths": {"hfac": "FC(F)(F)C(=O)C=C([O-])C(F)(F)F, bound by 2 O in the start", "Me": "[CH3-], bound by 1 C in the start"}, "crystal": "This packing is hypothetical. The start is the measured structure of In(hfac)(Me)2 (at 223 K, Chongying Xu et al., 2000, doi:10.1021/ic990266a; COD 4320896), with its In replaced by Ga. A real crystal of the compound, if there is one, may pack or join in another way, which would probably make it less volatile. Some of its sites were disordered, and only one of each was kept. As it's used here, it's in I4_1/a and is made of molecules, with 8 C7H7F6GaO2 in a primitive cell.", "method": "Plane-wave PAW DFT in VASP 6.6.1, at 520 eV, without spin–orbit coupling. rev-vdW-DF2 relaxed the crystal, with its cell and in its starting symmetry unless a mode at Γ proved clearly unstable, and the free molecule. r²SCAN-D4, r²SCAN+rVV10 and, in all but the dearest crystals, PBE0-D4 are single points on those structures. The compound is taken to stay this crystal and to evaporate whole: melting, other crystal forms, the loss of a ligand and decomposition weren't calculated, so a value doesn't show that it can be sublimed. Each molecule is in a cube that keeps it over 9 Å from its images, with a dipole correction. The crystal's k-mesh is 2×1×1 for its energies, in a primitive cell of 10.9×15.1×15.1 Å, and repeats over at least 10.5 Å for its relaxation. PBE0's exact exchange is cut off at 7 Å in both phases. No larger or smaller molecule was tried in the vapour. Every method shares rev-vdW-DF2's harmonic vibrations. The crystal has no thermal expansion or disorder, which overstates the entropy of sublimation and the pressure. The gas is ideal, with one conformer and any mirror image. Above its melting point the real pressure is the liquid's, which is lower. The vibrations come from finite differences, of 0.007 Å in the gas and 0.007 Å in the crystal, in a cell of 184 atoms at one k-point, with Phonopy and no dipole–dipole correction. Imaginary modes count as real, and none as under 8 cm⁻¹. By our own approximation, each group that can turn has a weak further spring, so that its entropy tends to a free rotor's and doesn't grow without limit.", "known_errors": ["In a check against measurements, rev-vdW-DF2 met our marks for enthalpies and temperatures, but missed our mark for changes between like compounds. They're mostly halides, carbonyls, cyclopentadienyls and β-diketonates, with no amide or alkoxide. Some vibrations, single points and gases' shapes were redone after its first scores.", "On 69 measured crystals the enthalpy's mean error was 13% in rev-vdW-DF2, 13% in r²SCAN-D4, 19% in r²SCAN+rVV10 and 11% in PBE0-D4, with biases of +8%, +3%, +17% and +3%. Part of that is the measurements', as two of one compound differ by 13% on average, in the 39 that have several. In rev-vdW-DF2 the change between 92 like pairs was off by 14 kJ/mol (81% of its mean size), with the right sign in 40 of the 53 changes of 10 kJ/mol or more.", "On 29, the kelvins at which a measured pressure is reached were off by 8%, 12%, 8% and 12%, in that order of methods, and the pressures by a mean 1.0, 1.6, 1.0 and 1.7 powers of ten. For the 16 metal-organics, hypothetical packings included, log10 of the calculated pressure over the measured one averaged +1.2, +1.9, +0.1 and +2.4, and 9 M(acac)3's entropies of sublimation were 12 to 20% too high, which r²SCAN+rVV10's high enthalpies offset.", "Hypothetical packings were off by 24% in 25 enthalpies and 15% in 6 temperatures, in rev-vdW-DF2. The worst temperature, ZrBr4's, was off by -44%.", "A second DFT program, our DFT code, repeated 44 early crystals' static energies on the same structures. It differed by a mean 1.5% in r²SCAN+rVV10, but was always lower in rev-vdW-DF2: by 4 to 7% for compounds with carbon, and by up to 18% for halides.", "In small crystals, 680 eV (six tested) or finer grids (five) moved the static energies by 0.6% at most. Another 3 Å on the least vacuum and the mesh's least repeat (eleven) moved them by up to 0.3%, or 2% in SbI3. A larger cell for the vibrations moved six crystals' entropies by up to 1.6%, and their lowest optical modes by up to 7%, but in 39 whose first cell had forces of over 0.04 eV/Å it moved the entropy by up to 6%, and in 17 of those a low mode by 10 to 58%. ", "For a random 30 early molecules of over 35 atoms, a longer search of the gas's shapes, from another seed, gained at most 0.6 kJ/mol (0.3% of the static energy). "], "spin": {"net_unpaired_electrons": "0", "about": "No other spin of the crystal's own molecule was calculated."}, "sublimation": [{"change": "Ga(hfac)(Me)2, crystal → Ga(hfac)(Me)2, gas", "static_energy_kJ_per_mol": {"rev-vdW-DF2": 70.7, "r²SCAN-D4": 70.2, "r²SCAN+rVV10": 81.8, "PBE0-D4": 65.7, "range": "16.1 kJ/mol, 22% of their mean size"}, "enthalpy_at_298_K_kJ_per_mol": {"rev-vdW-DF2": 65.4, "r²SCAN-D4": 65.0, "r²SCAN+rVV10": 76.5, "PBE0-D4": 60.5, "range": "16.0 kJ/mol, 24% of their mean size"}, "entropy_at_298_K_and_1_bar_J_per_mol_K": 221, "zero_point_change_kJ_per_mol": -2.8}], "vapour_pressure_over_the_crystal": {"°C": [-75, -25, 25], "log10_Pa": {"r²SCAN-D4": [-0.7, 2.8], "r²SCAN+rVV10": [-3.7, 0.4, 3.1], "PBE0-D4": [0.5, 3.8, 5.9]}, "K_at_which_it_is_133_Pa_(1_Torr)": {"rev-vdW-DF2": 238, "r²SCAN-D4": 236, "r²SCAN+rVV10": 278, "PBE0-D4": 220, "range": "58 K, 24% of their mean size"}}, "parts_of_the_first_static_energy_kJ_per_mol": {"parting_the_rigid_molecules_in_rev-vdW-DF2": 74.4, "their_relaxing_in_the_gas_in_rev-vdW-DF2": -3.7, "the_D4_term_of_r²SCAN-D4": 43.8, "the_D4_term_of_PBE0-D4": 74.6}, "in_rev-vdW-DF2": {"mean_bonds_Å": {"relaxed_crystal": {"Ga–O": 2.051, "Ga–C": 1.949}, "gas": {"Ga–O": 2.024, "Ga–C": 1.95}}, "crystal": {"stability": "In its first symmetry it had an imaginary mode at Γ, so it was pushed along that and relaxed again. That gained under 0.1 kJ/mol, so the first form was kept.", "density_g_per_cm3": 1.88, "short_contacts_between_molecules_Å": {"F···F": 2.75, "F···H": 2.51, "F···C": 3.17, "Ga···F": 3.23}, "lowest_optical_modes_at_Γ_cm-1": "27i 25i 15 15 17 17 20 20 20 20 23 24", "space_group": "I4_1/a", "hall_symbol": "I 4bw -1bw", "cell_Å_and_degrees": [19.946, 19.946, 10.901, 90.0, 90.0, 90.0], "fractional_sites": "Ga 0.0653 0.1939 0.5009; F 0.1837 0.2607 0.1309; F 0.1114 0.1822 0.0809; F 0.0888 0.2876 0.0406; F 0.0394 0.4350 0.4621; F 0.9399 0.3919 0.4984; F 0.9668 0.4216 0.3117; O 0.0996 0.2039 0.3241; O 0.0213 0.2865 0.4897; C 0.0473 0.3097 0.2782; C 0.0850 0.2521 0.2529; C 0.0210 0.3234 0.3946; C 0.1172 0.2458 0.1247; C 0.9909 0.3936 0.4162; C 0.1450 0.2134 0.5976; C 0.9890 0.1341 0.4771; H 0.0409 0.3469 0.2062; H 0.1691 0.2590 0.5618; H 0.1810 0.1718 0.5931; H 0.1314 0.2216 0.6943; H 0.9605 0.1504 0.3960; H 0.9562 0.1358 0.5581; H 0.0060 0.0823 0.4624"}, "gas": {"Ga(hfac)(Me)2": {"search": "The learned potential OrbMol-v2 relaxed 16 shaken starts, with any groups turned, and no other isomer tried. DFT relaxed the shape that it has in the crystal's start, and the potential's lowest. The first ended lower, by 0.4 kJ/mol.", "ligand_atoms_at_bonding_distance": "Ga has 2 C and 2 O", "dipole_D": 1.24, "symmetry_within_0.3_Å": {"symmetry_number": 1}, "lowest_modes_cm-1": "14 17 29 49 53 59 91 102 120 125 139 154", "structure_Å": "Ga -0.080 -0.509 -2.044; F 3.216 1.366 0.832; F 1.979 3.061 0.173; F 1.729 2.238 2.193; F -1.565 -2.544 1.995; F -3.160 -1.142 1.423; F -1.773 -0.626 3.045; O 1.084 0.706 -0.919; O -1.097 -1.078 -0.389; C 0.000 0.355 1.197; C 0.938 0.920 0.324; C -0.927 -0.605 0.778; C 1.972 1.912 0.895; C -1.869 -1.228 1.828; C 1.059 -2.031 -2.477; C -1.298 0.704 -2.968; H 0.009 0.655 2.241; H 1.571 -2.388 -1.572; H 1.817 -1.747 -3.220; H 0.461 -2.856 -2.891; H -1.719 1.430 -2.259; H -2.124 0.146 -3.429; H -0.769 1.254 -3.759"}}}, "doubts": ["Some of these results are doubtful; see the notes after them."], "notes_on_the_results": {"doubts": ["Free Ga(hfac)(Me)2 has 1 mode under 15 cm⁻¹ in size. Unless it's only a group's turning, such a mode swings too far in the harmonic model, and each may overstate the pressure two to four times."]}, "run_times": ["r²SCAN single point on a molecule, to choose its spin, in VASP (23 atoms): 64 s on 16 vCPUs (AMD EPYC).", "rev-vdW-DF2 relaxation of a crystal and its cell in VASP, 2 runs (184 atoms): 1,734 to 4,960 s each on 16 vCPUs (AMD EPYC, Intel Xeon).", "rev-vdW-DF2 force constants of a crystal by finite differences in VASP, 5 runs (184 atoms): 4,739 to 6,306 s each on 16 vCPUs (AMD EPYC, Intel Xeon).", "phonons and free energies from the force constants, in Phonopy (184 atoms): 7 s on 4 vCPUs (AMD EPYC).", "single points on a crystal, up to r²SCAN+rVV10, in VASP (184 atoms): 1,497 s on 16 vCPUs (AMD EPYC).", "single points on a crystal, up to PBE0, in VASP (184 atoms): 7,412 s on 32 vCPUs (AMD EPYC).", "rev-vdW-DF2 single point on a molecule in its crystal's shape, in VASP (23 atoms): 120 s on 16 vCPUs (Intel Xeon).", "a search of a molecule's shapes, with the learned potential OrbMol-v2 (23 atoms): 26 s on 8 vCPUs (AMD EPYC).", "rev-vdW-DF2 relaxation of a molecule in VASP, 2 runs (23 atoms): 578 to 4,724 s each on 16 vCPUs (AMD EPYC).", "rev-vdW-DF2 force constants of a molecule by finite differences in VASP, 2 runs (23 atoms): 2,142 to 2,711 s each on 16 vCPUs (AMD EPYC, Intel Xeon).", "single points on a molecule, up to r²SCAN+rVV10, in VASP (23 atoms): 249 s on 16 vCPUs (AMD EPYC).", "single points on a molecule, up to PBE0, in VASP (23 atoms): 183 s on 16 vCPUs (AMD EPYC)."]}